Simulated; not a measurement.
{"formula": "LiMg(NH3)2(BH4)3", "space_group": "P6_3/m", "property": "Bader charges", "method": {"name": "r²SCAN, with Bader's analysis of the density", "program": "our DFT code", "known_error": "In our tests on over 100 crystals, our DFT code's and VASP's mean charges of an element differed by 0.01 e in the median, and by about 0.3 e at most, in perchlorates, where our DFT code's match a calculation with all the electrons."}, "notes": ["Sites are numbered by element in the order of the structure's list, and are given only where an element's atoms differ by 0.05 e or more.", "A Bader charge is not an oxidation state: in a salt it's usually smaller, and in an alloy it also counts how the atoms share the space.", "Our own script averages the atoms' charges, and gives any maximum of the density on a bond between two like atoms of a non-metal or metalloid to those atoms.", "The remaining notes are on the crystal's structure and ground state.", "The gap in r²SCAN is typically 20 to 30% too narrow, by our tests."], "structure": {"cell": {"a": 7.778, "c": 7.845}, "sites": [["Li", "2b", 0, 0, 0], ["Mg", "2c", "1/3", "2/3", 0.25], ["B", "6h", 0.0567, 0.3061, 0.25], ["N", "4f", "1/3", "2/3", 0.5205], ["H", "6h", 0.0313, 0.4496, 0.25], ["H", "6h", 0.1247, 0.7674, 0.25], ["H", "12i", 0.0221, 0.7881, 0.6216], ["H", "12i", 0.227, 0.6921, 0.5698]], "relaxed_in": "r²SCAN", "starting_structure": "a calculated one from the Open Quantum Materials Database"}, "values": {"mean_charges_e": {"Li": 0.91, "Mg": 1.74, "B": 1.81, "N": -1.27, "H": -0.31}, "charges_of_unlike_sites_e": {"H1": -0.68, "H2": -0.67, "H3": -0.67, "H4": 0.42}, "mean_basin_volumes_Å3": {"Li": 3.9, "Mg": 5.2, "B": 3.6, "N": 17.6, "H": 8.3}}, "ground_state": {"method": "r²SCAN", "program": "our DFT code", "energy_above_hull_meV_per_atom": 0, "magnetic_order": "none"}, "notes_on_the_results": {"notes": ["The remaining notes are on the crystal's structure and ground state.", "The crystal's relaxation began in space group P6_3 with 50 atoms in the primitive cell, and ended within 0.03 Å of the higher symmetry of space group P6_3/m."]}, "run_times": {"this_property": ["Our DFT code, r²SCAN single point with Bader charges (50 atoms, 5×5×5 k-mesh): 17 s on 16 vCPUs (AMD EPYC)."]}}